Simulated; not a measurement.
{"formula": "Ta3AsP6O24", "space_group": "R3", "property": "piezoelectric response", "method": {"name": "r²SCAN, from the Berry phases and stresses of strained cells, the Born charges and the vibrations at Γ, at 0 K", "program": "dft", "known_error": "In our tests of r²SCAN on three crystals like wurtzite, d₃₃ was 2 to 20% from the measured one, and a soft crystal's coefficients, or those whose electrons' and atoms' parts largely cancel, can be much further off."}, "notes": ["The coefficients are the independent ones of one domain, in Voigt's notation, with x along a and y in the plane of a and b. e is for a held strain, and d for a free crystal. Both change sign in the inverted crystal.", "The values leave out spin–orbit coupling.", "The remaining notes are on the crystal's structure and ground state.", "In a wide-gap oxide of Ti, V, Nb, Ta, Mo or W, the gap in r²SCAN is typically 0 to 15% below the measured edge of absorption, by our tests."], "caution": "Some of these results are doubtful; see the notes after them.", "structure": {"cell": {"a": 8.644, "c": 22.398}, "sites": [["Ta", "3a", 0, 0, 0], ["Ta", "3a", 0, 0, 0.215], ["Ta", "3a", 0, 0, 0.4963], ["As", "3a", 0, 0, 0.7104], ["P", "9b", 0.008, 0.2812, 0.1056], ["P", "9b", 0.0532, 0.668, 0.2733], ["O", "9b", 0.0184, 0.1892, 0.1631], ["O", "9b", 0.0213, 0.8257, 0.5492], ["O", "9b", 0.0661, 0.2069, 0.0525], ["O", "9b", 0.0772, 0.2365, 0.7647], ["O", "9b", 0.1468, 0.6751, 0.9289], ["O", "9b", 0.1563, 0.4787, 0.1129], ["O", "9b", 0.1839, 0.735, 0.3245], ["O", "9b", 0.1796, 0.7286, 0.6195]], "relaxed_in": "r²SCAN", "starting_structure": "a guess, made by putting other elements into another crystal's structure, and relaxing or resizing it with learned potentials"}, "values": {"largest_longitudinal_e_C_per_m2": 0.97, "largest_longitudinal_d_pC_per_N": 12.1, "largest_shear_d_pC_per_N": 23.9, "size_of_hydrostatic_d_pC_per_N": 0.2, "largest_longitudinal_g_mV_m_per_N": 64.4, "largest_thickness_coupling_k2_percent": 4.9, "largest_shear_thickness_coupling_k2_percent": null, "largest_clamped_film_e31f_C_per_m2": 1.15, "largest_harvesting_figure_GPa": null, "e_C_per_m2": {"e11": -0.69, "e14": 0.22, "e15": -0.26, "e22": -0.58, "e31": -0.11, "e33": 0.16}, "d_pC_per_N": {"d11": -9.1, "d14": 1.1, "d15": -1.1, "d22": -7.8, "d31": -2.1, "d33": 4.4}, "elastic_constants_GPa": {"C11": 104, "C12": 30.1, "C13": 38.3, "C33": 72.5, "C44": 47.4, "C14": -11.0, "C15": 2.2}}, "ground_state": {"method": "r²SCAN", "program": "dft", "energy_above_hull_meV_per_atom": 0, "magnetic_order": "none"}, "notes_on_the_results": {"notes": ["The longitudinal e is largest in size along (x, y, z) = (−0.28, 0.94, 0.20), at −0.97 C/m². Of that, 0.00 comes from the electrons with the atoms held, and −0.97 from the atoms' shifts, to which the vibration at 58 cm⁻¹ (75% O and 14% As, by kinetic energy) gives −0.50.", "A plate's most nearly longitudinal thickness vibration has a coupling k² of up to 4.9%, with the plate's normal along (x, y, z) = (−0.31, 0.95, 0.09). Along it, the static permittivity with the cell held is 18.7, and the stiffness against stretching is 108 GPa. A shear thickness vibration's k² is too unsure to count as a result, since a small error in the forces would change it by more than a quarter.", "In a film that its substrate holds in the plane, the transverse coefficient e₃₁,f, which is the charge on its faces for a stretch in the plane, is up to 1.15 C/m² in size, with the film's normal along (x, y, z) = (−0.30, 0.95, 0.07). With that normal, e₃₁,f is +1.15 C/m² for a stretch along (x, y, z) = (0.93, 0.31, −0.20), against +0.31 for one across that. Of the +1.15, +0.01 comes from the electrons with the atoms held, and +1.14 from the atoms' shifts, to which the vibration at 58 cm⁻¹ (75% O and 14% As, by kinetic energy) gives +0.87. Its square over the permittivity is too unsure to count as a result, since a small error in the forces would change that by more than a quarter.", "In size, the largest longitudinal d is 12.1 pC/N, along (x, y, z) = (−0.28, 0.96, 0.08). The largest voltage coefficient g of a plate with electrodes on its faces, which is d over the free crystal's permittivity, both along its normal, is 64.4 mV m/N, along (x, y, z) = (−0.28, 0.95, 0.10). The largest shear coefficient of any cut is 23.9 pC/N in size, with the field along (x, y, z) = (0.23, 0.97, 0.00), and the shear in a plane that contains the field. The hydrostatic coefficient, which is the polarisation that an equal pressure on all sides gives, is 0.2 pC/N in size. For a field along the polar axis, in whichever sense gives the larger result, the least of the three principal strain coefficients is −2.1 pC/N.", "Those oversensitive figures came out as follows: the shear k² 8.4% and e₃₁,f²/ε 7.6 GPa."]}, "run_times": {"this_property": ["r²SCAN DFPT Γ-point phonons, permittivity and Born charges with their ground state (34 atoms, 25 k-points, further k-points of its own for the field's response): 1.7 min on 16 vCPUs (Intel Xeon).", "r²SCAN single point with Berry-phase polarisation (34 atoms, 3×3×3 k-mesh): 18 s on 4 vCPUs (Intel Xeon).", "r²SCAN single point with Berry-phase polarisation, 4 runs (34 atoms, 3×3×3 k-mesh): 15 to 37 s each on 16 vCPUs (Intel Xeon), summing to 92 s.", "Together these used 53 vCPU-minutes."]}}